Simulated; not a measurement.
{"series": "interstitial O beside site 228 in a stack of amorphous HfO₂ on amorphous Al₂O₃, and in stacks made from the same glass, by the share of Zr among Hf and Zr", "what_changes": "the share of Zr among Hf and Zr, and with it the glass's own bonds and built-in field, as it rearranged when its cations were replaced. So a change between members is partly an accident of this small cell, and needn't have the sign of the mean over a film", "about": "These values are gathered from the members' own records, and the series may have further members that aren't given here. A pair of members is compared in the methods that have both. The methods disagree on it if two put it in opposite orders, each by more than any stated margin, and it's otherwise too close to tell if one is within that margin. Signs are counted likewise. A percentage is null where the mean size is within the margin. Agreement between methods doesn't show that they're right.", "quantities": [{"quantity": "the formation energy of charge −1, in eV, with atoms exchanged with their elements and the Fermi level at the valence edge that each member names", "methods_and_checks": ["Plane-wave PAW DFT, with waves that fade out about a cutoff of 510 eV and end at 561, the one k-point (¼, ¼, ¼) and 0.01 eV of Gaussian smearing. The meta-GGA r²SCAN and the screened hybrid HSE06 each relaxed all the atoms, at a fixed lattice. Each cell is a periodic stack of 200 to 350 atoms or so, and a charge's images are corrected for in a model of layered dielectrics. Each charge has the lowest form that a search found near that site with the charge kept at the defect. Where a level lies outside the stack's gap, one of its charges is only metastable, and may lie several eV over a form that gives its carrier to the bands. A layer's band edges are calculated apart, in the same functional on a k-mesh, and lined up by the potential at its inner atoms. They are the bulk material's, and lack a thin layer's confinement, though a monolayer's are those of the lone sheet. A crystal's have r²SCAN's shift from spin–orbit coupling, which nothing else has, and a glass's lie in the tails of its bands. Against 10 measured levels of dangling bonds at Si and SiC under SiO₂, HSE06 was 0.58 eV off on average (28% of the gap). That failed our check, as it did no better between like cases than predicting no change. On Si its +1/0 levels were on average 0.31 eV too low (28%), and its 0/−1 levels 0.13 eV too high (12%). On SiC those of a C adatom over a second-layer C, which may not be the measured centre, were 2.01 eV too high (62%). Against 46 measured levels of main-group defects in bulk crystals, placed in the middle of such stacks' channels, HSE06 gave a value for 43, and was 0.13 eV off on average (7% of the gap). That missed our marks, but beat predicting no change between like cases. Against 24 measured levels of transition metals placed likewise, HSE06 was 0.18 eV off on average (13% of the gap). That passed our check. Against 9 measured levels in insulators, which are less surely assigned, HSE06 gave a value for 7, and was 0.54 eV off on average (8% of the insulator's calculated gap), mostly too low. That missed our marks, but beat predicting no change between like cases. Against 36 measured valence offsets at insulators, HSE06 was 0.73 eV off on average (36% of their size), mostly too low. That missed our marks, but beat predicting no change between like cases. HSE06's isotropic hyperfine couplings were a median of 22% from 9 measured ones. That missed our marks, but beat predicting no change between like cases."], "members": [{"member": "0%: interstitial O, 1.1 Å into the amorphous Al₂O₃ from interface 1, amorphous HfO₂ under amorphous Al₂O₃ (started beside O228), from the valence edge of amorphous HfO₂", "note": "In HSE06's charge 0 the added atom has displaced one of the stack's own, which leaves O82 as the interstitial. In HSE06's charge +2 the added atom has pushed one of the stack's own over 2 Å away. The place given is the added atom's, and the trap may lie several Å from it. In HSE06's charge −1 and −2 the atoms that have moved or rebonded reach nearly or right across the cell, so that form may need its own periodic images. ", "HSE06": 3.19, "HISS": 3.85, "r²SCAN": 1.94}, {"member": "100%: interstitial O, 1.1 Å into the amorphous Al₂O₃ from interface 1, amorphous ZrO₂ under amorphous Al₂O₃ (started beside O228), from the valence edge of amorphous ZrO₂", "note": "In HSE06's charge +2 two separate pairs of anions have bonded to each other (O50–O221 and O116–O251). A neutral interstitial makes one such peroxide, and the second takes the two holes. A level that makes it may be the stack's own, and the search reaches it beside only some defects. In HSE06's charge −1 the atoms that have moved or rebonded reach nearly or right across the cell, so that form may need its own periodic images. ", "HSE06": 2.91, "HISS": 3.53, "r²SCAN": 1.76}], "agreement": {"margin": 0.05, "all methods": {"on_each_member's_sign": {"agree": 2, "disagree": 0}, "on_each_pair's_order": {"agree": 1, "disagree": 0}}, "HISS against HSE06": {"on_each_member's_sign": {"agree": 2, "disagree": 0}, "on_each_pair's_order": {"agree": 1, "disagree": 0}, "mean_difference": 0.64, "mean_absolute_difference_as_percent_of_the_mean_size": 21.0, "mean_absolute_difference_in_changes_between_members_as_percent_of_their_mean_size": 14.3}, "r²SCAN against HSE06": {"on_each_member's_sign": {"agree": 2, "disagree": 0}, "on_each_pair's_order": {"agree": 1, "disagree": 0}, "mean_difference": -1.2, "mean_absolute_difference_as_percent_of_the_mean_size": 39.3, "mean_absolute_difference_in_changes_between_members_as_percent_of_their_mean_size": 35.7}}}, {"quantity": "the formation energy of charge −2, in eV, with atoms exchanged with their elements and the Fermi level at the valence edge that each member names", "methods_and_checks": ["Plane-wave PAW DFT, with waves that fade out about a cutoff of 510 eV and end at 561, the one k-point (¼, ¼, ¼) and 0.01 eV of Gaussian smearing. The meta-GGA r²SCAN and the screened hybrid HSE06 each relaxed all the atoms, at a fixed lattice. Each cell is a periodic stack of 200 to 350 atoms or so, and a charge's images are corrected for in a model of layered dielectrics. Each charge has the lowest form that a search found near that site with the charge kept at the defect. Where a level lies outside the stack's gap, one of its charges is only metastable, and may lie several eV over a form that gives its carrier to the bands. A layer's band edges are calculated apart, in the same functional on a k-mesh, and lined up by the potential at its inner atoms. They are the bulk material's, and lack a thin layer's confinement, though a monolayer's are those of the lone sheet. A crystal's have r²SCAN's shift from spin–orbit coupling, which nothing else has, and a glass's lie in the tails of its bands. Against 10 measured levels of dangling bonds at Si and SiC under SiO₂, HSE06 was 0.58 eV off on average (28% of the gap). That failed our check, as it did no better between like cases than predicting no change. On Si its +1/0 levels were on average 0.31 eV too low (28%), and its 0/−1 levels 0.13 eV too high (12%). On SiC those of a C adatom over a second-layer C, which may not be the measured centre, were 2.01 eV too high (62%). Against 46 measured levels of main-group defects in bulk crystals, placed in the middle of such stacks' channels, HSE06 gave a value for 43, and was 0.13 eV off on average (7% of the gap). That missed our marks, but beat predicting no change between like cases. Against 24 measured levels of transition metals placed likewise, HSE06 was 0.18 eV off on average (13% of the gap). That passed our check. Against 9 measured levels in insulators, which are less surely assigned, HSE06 gave a value for 7, and was 0.54 eV off on average (8% of the insulator's calculated gap), mostly too low. That missed our marks, but beat predicting no change between like cases. Against 36 measured valence offsets at insulators, HSE06 was 0.73 eV off on average (36% of their size), mostly too low. That missed our marks, but beat predicting no change between like cases. HSE06's isotropic hyperfine couplings were a median of 22% from 9 measured ones. That missed our marks, but beat predicting no change between like cases."], "members": [{"member": "0%: interstitial O, 1.4 Å into the amorphous Al₂O₃ from interface 1, amorphous HfO₂ under amorphous Al₂O₃ (started beside O228), from the valence edge of amorphous HfO₂", "note": "In HSE06's charge 0 the added atom has displaced one of the stack's own, which leaves O82 as the interstitial. In HSE06's charge +2 the added atom has pushed one of the stack's own over 2 Å away. The place given is the added atom's, and the trap may lie several Å from it. In HSE06's charge −1 and −2 the atoms that have moved or rebonded reach nearly or right across the cell, so that form may need its own periodic images. ", "HSE06": 4.45, "HISS": 5.41, "r²SCAN": 2.6}, {"member": "100%: interstitial O, 1.0 Å into the amorphous Al₂O₃ from interface 1, amorphous ZrO₂ under amorphous Al₂O₃ (started beside O228), from the valence edge of amorphous ZrO₂", "note": "In HSE06's charge +2 two separate pairs of anions have bonded to each other (O50–O221 and O116–O251). A neutral interstitial makes one such peroxide, and the second takes the two holes. A level that makes it may be the stack's own, and the search reaches it beside only some defects. In HSE06's charge −1 the atoms that have moved or rebonded reach nearly or right across the cell, so that form may need its own periodic images. "}]}, {"quantity": "the formation energy of charge 0, in eV, with atoms exchanged with their elements", "methods_and_checks": ["Plane-wave PAW DFT, with waves that fade out about a cutoff of 510 eV and end at 561, the one k-point (¼, ¼, ¼) and 0.01 eV of Gaussian smearing. The meta-GGA r²SCAN and the screened hybrid HSE06 each relaxed all the atoms, at a fixed lattice. Each cell is a periodic stack of 200 to 350 atoms or so, and a charge's images are corrected for in a model of layered dielectrics. Each charge has the lowest form that a search found near that site with the charge kept at the defect. Where a level lies outside the stack's gap, one of its charges is only metastable, and may lie several eV over a form that gives its carrier to the bands. A layer's band edges are calculated apart, in the same functional on a k-mesh, and lined up by the potential at its inner atoms. They are the bulk material's, and lack a thin layer's confinement, though a monolayer's are those of the lone sheet. A crystal's have r²SCAN's shift from spin–orbit coupling, which nothing else has, and a glass's lie in the tails of its bands. Against 10 measured levels of dangling bonds at Si and SiC under SiO₂, HSE06 was 0.58 eV off on average (28% of the gap). That failed our check, as it did no better between like cases than predicting no change. On Si its +1/0 levels were on average 0.31 eV too low (28%), and its 0/−1 levels 0.13 eV too high (12%). On SiC those of a C adatom over a second-layer C, which may not be the measured centre, were 2.01 eV too high (62%). Against 46 measured levels of main-group defects in bulk crystals, placed in the middle of such stacks' channels, HSE06 gave a value for 43, and was 0.13 eV off on average (7% of the gap). That missed our marks, but beat predicting no change between like cases. Against 24 measured levels of transition metals placed likewise, HSE06 was 0.18 eV off on average (13% of the gap). That passed our check. Against 9 measured levels in insulators, which are less surely assigned, HSE06 gave a value for 7, and was 0.54 eV off on average (8% of the insulator's calculated gap), mostly too low. That missed our marks, but beat predicting no change between like cases. Against 36 measured valence offsets at insulators, HSE06 was 0.73 eV off on average (36% of their size), mostly too low. That missed our marks, but beat predicting no change between like cases. HSE06's isotropic hyperfine couplings were a median of 22% from 9 measured ones. That missed our marks, but beat predicting no change between like cases."], "members": [{"member": "0%: interstitial O, 1.8 Å into the amorphous HfO₂ from interface 1, amorphous HfO₂ under amorphous Al₂O₃ (started beside O228), from the valence edge of amorphous HfO₂", "note": "In HSE06's charge 0 the added atom has displaced one of the stack's own, which leaves O82 as the interstitial. In HSE06's charge +2 the added atom has pushed one of the stack's own over 2 Å away. The place given is the added atom's, and the trap may lie several Å from it. In HSE06's charge −1 and −2 the atoms that have moved or rebonded reach nearly or right across the cell, so that form may need its own periodic images. ", "HSE06": 0.9, "HISS": 0.7}, {"member": "100%: interstitial O, 2.7 Å into the amorphous Al₂O₃ from interface 1, amorphous ZrO₂ under amorphous Al₂O₃ (started beside O228), from the valence edge of amorphous ZrO₂", "note": "In HSE06's charge +2 two separate pairs of anions have bonded to each other (O50–O221 and O116–O251). A neutral interstitial makes one such peroxide, and the second takes the two holes. A level that makes it may be the stack's own, and the search reaches it beside only some defects. In HSE06's charge −1 the atoms that have moved or rebonded reach nearly or right across the cell, so that form may need its own periodic images. ", "HSE06": 1.3, "HISS": 1.25, "r²SCAN": 1.21}]}, {"quantity": "the formation energy of charge +2, in eV, with atoms exchanged with their elements and the Fermi level at the valence edge that each member names", "methods_and_checks": ["Plane-wave PAW DFT, with waves that fade out about a cutoff of 510 eV and end at 561, the one k-point (¼, ¼, ¼) and 0.01 eV of Gaussian smearing. The meta-GGA r²SCAN and the screened hybrid HSE06 each relaxed all the atoms, at a fixed lattice. Each cell is a periodic stack of 200 to 350 atoms or so, and a charge's images are corrected for in a model of layered dielectrics. Each charge has the lowest form that a search found near that site with the charge kept at the defect. Where a level lies outside the stack's gap, one of its charges is only metastable, and may lie several eV over a form that gives its carrier to the bands. A layer's band edges are calculated apart, in the same functional on a k-mesh, and lined up by the potential at its inner atoms. They are the bulk material's, and lack a thin layer's confinement, though a monolayer's are those of the lone sheet. A crystal's have r²SCAN's shift from spin–orbit coupling, which nothing else has, and a glass's lie in the tails of its bands. Against 10 measured levels of dangling bonds at Si and SiC under SiO₂, HSE06 was 0.58 eV off on average (28% of the gap). That failed our check, as it did no better between like cases than predicting no change. On Si its +1/0 levels were on average 0.31 eV too low (28%), and its 0/−1 levels 0.13 eV too high (12%). On SiC those of a C adatom over a second-layer C, which may not be the measured centre, were 2.01 eV too high (62%). Against 46 measured levels of main-group defects in bulk crystals, placed in the middle of such stacks' channels, HSE06 gave a value for 43, and was 0.13 eV off on average (7% of the gap). That missed our marks, but beat predicting no change between like cases. Against 24 measured levels of transition metals placed likewise, HSE06 was 0.18 eV off on average (13% of the gap). That passed our check. Against 9 measured levels in insulators, which are less surely assigned, HSE06 gave a value for 7, and was 0.54 eV off on average (8% of the insulator's calculated gap), mostly too low. That missed our marks, but beat predicting no change between like cases. Against 36 measured valence offsets at insulators, HSE06 was 0.73 eV off on average (36% of their size), mostly too low. That missed our marks, but beat predicting no change between like cases. HSE06's isotropic hyperfine couplings were a median of 22% from 9 measured ones. That missed our marks, but beat predicting no change between like cases."], "members": [{"member": "0%: interstitial O, 1.9 Å into the amorphous Al₂O₃ from interface 1, amorphous HfO₂ under amorphous Al₂O₃ (started beside O228), from the valence edge of amorphous HfO₂", "note": "In HSE06's charge 0 the added atom has displaced one of the stack's own, which leaves O82 as the interstitial. In HSE06's charge +2 the added atom has pushed one of the stack's own over 2 Å away. The place given is the added atom's, and the trap may lie several Å from it. In HSE06's charge −1 and −2 the atoms that have moved or rebonded reach nearly or right across the cell, so that form may need its own periodic images. "}, {"member": "100%: interstitial O, 2.6 Å into the amorphous Al₂O₃ from interface 1, amorphous ZrO₂ under amorphous Al₂O₃ (started beside O228), from the valence edge of amorphous ZrO₂", "note": "In HSE06's charge +2 two separate pairs of anions have bonded to each other (O50–O221 and O116–O251). A neutral interstitial makes one such peroxide, and the second takes the two holes. A level that makes it may be the stack's own, and the search reaches it beside only some defects. In HSE06's charge −1 the atoms that have moved or rebonded reach nearly or right across the cell, so that form may need its own periodic images. ", "HSE06": -1.41, "HISS": -2.4}]}, {"quantity": "the formation energy of charge +1, in eV, with atoms exchanged with their elements and the Fermi level at the valence edge that each member names", "methods_and_checks": ["Plane-wave PAW DFT, with waves that fade out about a cutoff of 510 eV and end at 561, the one k-point (¼, ¼, ¼) and 0.01 eV of Gaussian smearing. The meta-GGA r²SCAN and the screened hybrid HSE06 each relaxed all the atoms, at a fixed lattice. Each cell is a periodic stack of 200 to 350 atoms or so, and a charge's images are corrected for in a model of layered dielectrics. Each charge has the lowest form that a search found near that site with the charge kept at the defect. Where a level lies outside the stack's gap, one of its charges is only metastable, and may lie several eV over a form that gives its carrier to the bands. A layer's band edges are calculated apart, in the same functional on a k-mesh, and lined up by the potential at its inner atoms. They are the bulk material's, and lack a thin layer's confinement, though a monolayer's are those of the lone sheet. A crystal's have r²SCAN's shift from spin–orbit coupling, which nothing else has, and a glass's lie in the tails of its bands. Against 10 measured levels of dangling bonds at Si and SiC under SiO₂, HSE06 was 0.58 eV off on average (28% of the gap). That failed our check, as it did no better between like cases than predicting no change. On Si its +1/0 levels were on average 0.31 eV too low (28%), and its 0/−1 levels 0.13 eV too high (12%). On SiC those of a C adatom over a second-layer C, which may not be the measured centre, were 2.01 eV too high (62%). Against 46 measured levels of main-group defects in bulk crystals, placed in the middle of such stacks' channels, HSE06 gave a value for 43, and was 0.13 eV off on average (7% of the gap). That missed our marks, but beat predicting no change between like cases. Against 24 measured levels of transition metals placed likewise, HSE06 was 0.18 eV off on average (13% of the gap). That passed our check. Against 9 measured levels in insulators, which are less surely assigned, HSE06 gave a value for 7, and was 0.54 eV off on average (8% of the insulator's calculated gap), mostly too low. That missed our marks, but beat predicting no change between like cases. Against 36 measured valence offsets at insulators, HSE06 was 0.73 eV off on average (36% of their size), mostly too low. That missed our marks, but beat predicting no change between like cases. HSE06's isotropic hyperfine couplings were a median of 22% from 9 measured ones. That missed our marks, but beat predicting no change between like cases."], "members": [{"member": "0%: interstitial O, 2.1 Å into the amorphous Al₂O₃ from interface 1, amorphous HfO₂ under amorphous Al₂O₃ (started beside O228), from the valence edge of amorphous HfO₂", "note": "In HSE06's charge 0 the added atom has displaced one of the stack's own, which leaves O82 as the interstitial. In HSE06's charge +2 the added atom has pushed one of the stack's own over 2 Å away. The place given is the added atom's, and the trap may lie several Å from it. In HSE06's charge −1 and −2 the atoms that have moved or rebonded reach nearly or right across the cell, so that form may need its own periodic images. "}, {"member": "100%: interstitial O, 2.6 Å into the amorphous Al₂O₃ from interface 1, amorphous ZrO₂ under amorphous Al₂O₃ (started beside O228), from the valence edge of amorphous ZrO₂", "note": "In HSE06's charge +2 two separate pairs of anions have bonded to each other (O50–O221 and O116–O251). A neutral interstitial makes one such peroxide, and the second takes the two holes. A level that makes it may be the stack's own, and the search reaches it beside only some defects. In HSE06's charge −1 the atoms that have moved or rebonded reach nearly or right across the cell, so that form may need its own periodic images. ", "HSE06": 0.16, "HISS": -0.37, "r²SCAN": 0.82}]}, {"quantity": "the level +1/0, in eV over the valence edge that each member names", "methods_and_checks": ["Plane-wave PAW DFT, with waves that fade out about a cutoff of 510 eV and end at 561, the one k-point (¼, ¼, ¼) and 0.01 eV of Gaussian smearing. The meta-GGA r²SCAN and the screened hybrid HSE06 each relaxed all the atoms, at a fixed lattice. Each cell is a periodic stack of 200 to 350 atoms or so, and a charge's images are corrected for in a model of layered dielectrics. Each charge has the lowest form that a search found near that site with the charge kept at the defect. Where a level lies outside the stack's gap, one of its charges is only metastable, and may lie several eV over a form that gives its carrier to the bands. A layer's band edges are calculated apart, in the same functional on a k-mesh, and lined up by the potential at its inner atoms. They are the bulk material's, and lack a thin layer's confinement, though a monolayer's are those of the lone sheet. A crystal's have r²SCAN's shift from spin–orbit coupling, which nothing else has, and a glass's lie in the tails of its bands. Against 10 measured levels of dangling bonds at Si and SiC under SiO₂, HSE06 was 0.58 eV off on average (28% of the gap). That failed our check, as it did no better between like cases than predicting no change. On Si its +1/0 levels were on average 0.31 eV too low (28%), and its 0/−1 levels 0.13 eV too high (12%). On SiC those of a C adatom over a second-layer C, which may not be the measured centre, were 2.01 eV too high (62%). Against 46 measured levels of main-group defects in bulk crystals, placed in the middle of such stacks' channels, HSE06 gave a value for 43, and was 0.13 eV off on average (7% of the gap). That missed our marks, but beat predicting no change between like cases. Against 24 measured levels of transition metals placed likewise, HSE06 was 0.18 eV off on average (13% of the gap). That passed our check. Against 9 measured levels in insulators, which are less surely assigned, HSE06 gave a value for 7, and was 0.54 eV off on average (8% of the insulator's calculated gap), mostly too low. That missed our marks, but beat predicting no change between like cases. Against 36 measured valence offsets at insulators, HSE06 was 0.73 eV off on average (36% of their size), mostly too low. That missed our marks, but beat predicting no change between like cases. HSE06's isotropic hyperfine couplings were a median of 22% from 9 measured ones. That missed our marks, but beat predicting no change between like cases."], "members": [{"member": "0%: interstitial O, in charge +1, 2.1 Å into the amorphous Al₂O₃ from interface 1, amorphous HfO₂ under amorphous Al₂O₃; in charge 0, 1.8 Å into the amorphous HfO₂ from interface 1, amorphous HfO₂ under amorphous Al₂O₃ (started beside O228), from the valence edge of amorphous HfO₂", "note": "In HSE06 these two charges are never the lowest together. In HSE06's charge 0 the added atom has displaced one of the stack's own, which leaves O82 as the interstitial. In HSE06's charge +2 the added atom has pushed one of the stack's own over 2 Å away. The place given is the added atom's, and the trap may lie several Å from it. In HSE06's charge −1 and −2 the atoms that have moved or rebonded reach nearly or right across the cell, so that form may need its own periodic images. ", "TASK": 0.03}, {"member": "100%: interstitial O, in charge +1, 2.6 Å into the amorphous Al₂O₃ from interface 1, amorphous ZrO₂ under amorphous Al₂O₃; in charge 0, 2.7 Å into the amorphous Al₂O₃ from interface 1, amorphous ZrO₂ under amorphous Al₂O₃ (started beside O228), from the valence edge of amorphous ZrO₂", "note": "In HSE06 these two charges are never the lowest together. In HSE06's charge +2 two separate pairs of anions have bonded to each other (O50–O221 and O116–O251). A neutral interstitial makes one such peroxide, and the second takes the two holes. A level that makes it may be the stack's own, and the search reaches it beside only some defects. In HSE06's charge −1 the atoms that have moved or rebonded reach nearly or right across the cell, so that form may need its own periodic images. ", "HSE06": 1.14, "HISS": 1.62, "TASK": 0.35, "r²SCAN": 0.39}]}, {"quantity": "the level +2/+1, in eV over the valence edge that each member names", "methods_and_checks": ["Plane-wave PAW DFT, with waves that fade out about a cutoff of 510 eV and end at 561, the one k-point (¼, ¼, ¼) and 0.01 eV of Gaussian smearing. The meta-GGA r²SCAN and the screened hybrid HSE06 each relaxed all the atoms, at a fixed lattice. Each cell is a periodic stack of 200 to 350 atoms or so, and a charge's images are corrected for in a model of layered dielectrics. Each charge has the lowest form that a search found near that site with the charge kept at the defect. Where a level lies outside the stack's gap, one of its charges is only metastable, and may lie several eV over a form that gives its carrier to the bands. A layer's band edges are calculated apart, in the same functional on a k-mesh, and lined up by the potential at its inner atoms. They are the bulk material's, and lack a thin layer's confinement, though a monolayer's are those of the lone sheet. A crystal's have r²SCAN's shift from spin–orbit coupling, which nothing else has, and a glass's lie in the tails of its bands. Against 10 measured levels of dangling bonds at Si and SiC under SiO₂, HSE06 was 0.58 eV off on average (28% of the gap). That failed our check, as it did no better between like cases than predicting no change. On Si its +1/0 levels were on average 0.31 eV too low (28%), and its 0/−1 levels 0.13 eV too high (12%). On SiC those of a C adatom over a second-layer C, which may not be the measured centre, were 2.01 eV too high (62%). Against 46 measured levels of main-group defects in bulk crystals, placed in the middle of such stacks' channels, HSE06 gave a value for 43, and was 0.13 eV off on average (7% of the gap). That missed our marks, but beat predicting no change between like cases. Against 24 measured levels of transition metals placed likewise, HSE06 was 0.18 eV off on average (13% of the gap). That passed our check. Against 9 measured levels in insulators, which are less surely assigned, HSE06 gave a value for 7, and was 0.54 eV off on average (8% of the insulator's calculated gap), mostly too low. That missed our marks, but beat predicting no change between like cases. Against 36 measured valence offsets at insulators, HSE06 was 0.73 eV off on average (36% of their size), mostly too low. That missed our marks, but beat predicting no change between like cases. HSE06's isotropic hyperfine couplings were a median of 22% from 9 measured ones. That missed our marks, but beat predicting no change between like cases."], "members": [{"member": "0%: interstitial O, in charge +2, 1.9 Å into the amorphous Al₂O₃ from interface 1, amorphous HfO₂ under amorphous Al₂O₃; in charge +1, 2.1 Å into the amorphous Al₂O₃ from interface 1, amorphous HfO₂ under amorphous Al₂O₃ (started beside O228), from the valence edge of amorphous HfO₂", "note": "In HSE06 these two charges are never the lowest together. In HSE06's charge 0 the added atom has displaced one of the stack's own, which leaves O82 as the interstitial. In HSE06's charge +2 the added atom has pushed one of the stack's own over 2 Å away. The place given is the added atom's, and the trap may lie several Å from it. In HSE06's charge −1 and −2 the atoms that have moved or rebonded reach nearly or right across the cell, so that form may need its own periodic images. ", "HSE06": 0.87, "HISS": 1.26, "r²SCAN": 0.02}, {"member": "100%: interstitial O, in charge +2, 2.6 Å into the amorphous Al₂O₃ from interface 1, amorphous ZrO₂ under amorphous Al₂O₃; in charge +1, 2.6 Å into the amorphous Al₂O₃ from interface 1, amorphous ZrO₂ under amorphous Al₂O₃ (started beside O228), from the valence edge of amorphous ZrO₂", "note": "In HSE06 these two charges are never the lowest together. In HSE06's charge +2 two separate pairs of anions have bonded to each other (O50–O221 and O116–O251). A neutral interstitial makes one such peroxide, and the second takes the two holes. A level that makes it may be the stack's own, and the search reaches it beside only some defects. In HSE06's charge −1 the atoms that have moved or rebonded reach nearly or right across the cell, so that form may need its own periodic images. ", "HSE06": 1.57, "HISS": 2.03, "TASK": 0.53, "r²SCAN": 0.69}]}, {"quantity": "the level +2/0, in eV over the valence edge that each member names", "methods_and_checks": ["Plane-wave PAW DFT, with waves that fade out about a cutoff of 510 eV and end at 561, the one k-point (¼, ¼, ¼) and 0.01 eV of Gaussian smearing. The meta-GGA r²SCAN and the screened hybrid HSE06 each relaxed all the atoms, at a fixed lattice. Each cell is a periodic stack of 200 to 350 atoms or so, and a charge's images are corrected for in a model of layered dielectrics. Each charge has the lowest form that a search found near that site with the charge kept at the defect. Where a level lies outside the stack's gap, one of its charges is only metastable, and may lie several eV over a form that gives its carrier to the bands. A layer's band edges are calculated apart, in the same functional on a k-mesh, and lined up by the potential at its inner atoms. They are the bulk material's, and lack a thin layer's confinement, though a monolayer's are those of the lone sheet. A crystal's have r²SCAN's shift from spin–orbit coupling, which nothing else has, and a glass's lie in the tails of its bands. Against 10 measured levels of dangling bonds at Si and SiC under SiO₂, HSE06 was 0.58 eV off on average (28% of the gap). That failed our check, as it did no better between like cases than predicting no change. On Si its +1/0 levels were on average 0.31 eV too low (28%), and its 0/−1 levels 0.13 eV too high (12%). On SiC those of a C adatom over a second-layer C, which may not be the measured centre, were 2.01 eV too high (62%). Against 46 measured levels of main-group defects in bulk crystals, placed in the middle of such stacks' channels, HSE06 gave a value for 43, and was 0.13 eV off on average (7% of the gap). That missed our marks, but beat predicting no change between like cases. Against 24 measured levels of transition metals placed likewise, HSE06 was 0.18 eV off on average (13% of the gap). That passed our check. Against 9 measured levels in insulators, which are less surely assigned, HSE06 gave a value for 7, and was 0.54 eV off on average (8% of the insulator's calculated gap), mostly too low. That missed our marks, but beat predicting no change between like cases. Against 36 measured valence offsets at insulators, HSE06 was 0.73 eV off on average (36% of their size), mostly too low. That missed our marks, but beat predicting no change between like cases. HSE06's isotropic hyperfine couplings were a median of 22% from 9 measured ones. That missed our marks, but beat predicting no change between like cases."], "members": [{"member": "0%: interstitial O, in charge +2, 1.9 Å into the amorphous Al₂O₃ from interface 1, amorphous HfO₂ under amorphous Al₂O₃; in charge 0, 1.8 Å into the amorphous HfO₂ from interface 1, amorphous HfO₂ under amorphous Al₂O₃ (started beside O228), from the valence edge of amorphous HfO₂", "note": "In HSE06's charge 0 the added atom has displaced one of the stack's own, which leaves O82 as the interstitial. In HSE06's charge +2 the added atom has pushed one of the stack's own over 2 Å away. The place given is the added atom's, and the trap may lie several Å from it. In HSE06's charge −1 and −2 the atoms that have moved or rebonded reach nearly or right across the cell, so that form may need its own periodic images. ", "HSE06": 0.71, "TASK": -0.07, "r²SCAN": -0.08}, {"member": "100%: interstitial O, in charge +2, 2.6 Å into the amorphous Al₂O₃ from interface 1, amorphous ZrO₂ under amorphous Al₂O₃; in charge 0, 2.7 Å into the amorphous Al₂O₃ from interface 1, amorphous ZrO₂ under amorphous Al₂O₃ (started beside O228), from the valence edge of amorphous ZrO₂", "note": "In HSE06's charge +2 two separate pairs of anions have bonded to each other (O50–O221 and O116–O251). A neutral interstitial makes one such peroxide, and the second takes the two holes. A level that makes it may be the stack's own, and the search reaches it beside only some defects. In HSE06's charge −1 the atoms that have moved or rebonded reach nearly or right across the cell, so that form may need its own periodic images. ", "HSE06": 1.35, "HISS": 1.82, "TASK": 0.44}]}, {"quantity": "the level 0/−1, in eV over the valence edge that each member names", "methods_and_checks": ["Plane-wave PAW DFT, with waves that fade out about a cutoff of 510 eV and end at 561, the one k-point (¼, ¼, ¼) and 0.01 eV of Gaussian smearing. The meta-GGA r²SCAN and the screened hybrid HSE06 each relaxed all the atoms, at a fixed lattice. Each cell is a periodic stack of 200 to 350 atoms or so, and a charge's images are corrected for in a model of layered dielectrics. Each charge has the lowest form that a search found near that site with the charge kept at the defect. Where a level lies outside the stack's gap, one of its charges is only metastable, and may lie several eV over a form that gives its carrier to the bands. A layer's band edges are calculated apart, in the same functional on a k-mesh, and lined up by the potential at its inner atoms. They are the bulk material's, and lack a thin layer's confinement, though a monolayer's are those of the lone sheet. A crystal's have r²SCAN's shift from spin–orbit coupling, which nothing else has, and a glass's lie in the tails of its bands. Against 10 measured levels of dangling bonds at Si and SiC under SiO₂, HSE06 was 0.58 eV off on average (28% of the gap). That failed our check, as it did no better between like cases than predicting no change. On Si its +1/0 levels were on average 0.31 eV too low (28%), and its 0/−1 levels 0.13 eV too high (12%). On SiC those of a C adatom over a second-layer C, which may not be the measured centre, were 2.01 eV too high (62%). Against 46 measured levels of main-group defects in bulk crystals, placed in the middle of such stacks' channels, HSE06 gave a value for 43, and was 0.13 eV off on average (7% of the gap). That missed our marks, but beat predicting no change between like cases. Against 24 measured levels of transition metals placed likewise, HSE06 was 0.18 eV off on average (13% of the gap). That passed our check. Against 9 measured levels in insulators, which are less surely assigned, HSE06 gave a value for 7, and was 0.54 eV off on average (8% of the insulator's calculated gap), mostly too low. That missed our marks, but beat predicting no change between like cases. Against 36 measured valence offsets at insulators, HSE06 was 0.73 eV off on average (36% of their size), mostly too low. That missed our marks, but beat predicting no change between like cases. HSE06's isotropic hyperfine couplings were a median of 22% from 9 measured ones. That missed our marks, but beat predicting no change between like cases."], "members": [{"member": "0%: interstitial O, in charge 0, 1.8 Å into the amorphous HfO₂ from interface 1, amorphous HfO₂ under amorphous Al₂O₃; in charge −1, 1.1 Å into the amorphous Al₂O₃ from interface 1, amorphous HfO₂ under amorphous Al₂O₃ (started beside O228), from the valence edge of amorphous HfO₂", "note": "In HSE06 these two charges are never the lowest together. In HSE06's charge 0 the added atom has displaced one of the stack's own, which leaves O82 as the interstitial. In HSE06's charge +2 the added atom has pushed one of the stack's own over 2 Å away. The place given is the added atom's, and the trap may lie several Å from it. In HSE06's charge −1 and −2 the atoms that have moved or rebonded reach nearly or right across the cell, so that form may need its own periodic images. ", "HSE06": 2.29, "HISS": 3.15, "TASK": 0.48, "r²SCAN": 1.19}, {"member": "100%: interstitial O, in charge 0, 2.7 Å into the amorphous Al₂O₃ from interface 1, amorphous ZrO₂ under amorphous Al₂O₃; in charge −1, 1.1 Å into the amorphous Al₂O₃ from interface 1, amorphous ZrO₂ under amorphous Al₂O₃ (started beside O228), from the valence edge of amorphous ZrO₂", "note": "In HSE06's charge +2 two separate pairs of anions have bonded to each other (O50–O221 and O116–O251). A neutral interstitial makes one such peroxide, and the second takes the two holes. A level that makes it may be the stack's own, and the search reaches it beside only some defects. In HSE06's charge −1 the atoms that have moved or rebonded reach nearly or right across the cell, so that form may need its own periodic images. ", "HSE06": 1.61, "HISS": 2.29, "TASK": -0.04}]}, {"quantity": "the level −1/−2, in eV over the valence edge that each member names", "methods_and_checks": ["Plane-wave PAW DFT, with waves that fade out about a cutoff of 510 eV and end at 561, the one k-point (¼, ¼, ¼) and 0.01 eV of Gaussian smearing. The meta-GGA r²SCAN and the screened hybrid HSE06 each relaxed all the atoms, at a fixed lattice. Each cell is a periodic stack of 200 to 350 atoms or so, and a charge's images are corrected for in a model of layered dielectrics. Each charge has the lowest form that a search found near that site with the charge kept at the defect. Where a level lies outside the stack's gap, one of its charges is only metastable, and may lie several eV over a form that gives its carrier to the bands. A layer's band edges are calculated apart, in the same functional on a k-mesh, and lined up by the potential at its inner atoms. They are the bulk material's, and lack a thin layer's confinement, though a monolayer's are those of the lone sheet. A crystal's have r²SCAN's shift from spin–orbit coupling, which nothing else has, and a glass's lie in the tails of its bands. Against 10 measured levels of dangling bonds at Si and SiC under SiO₂, HSE06 was 0.58 eV off on average (28% of the gap). That failed our check, as it did no better between like cases than predicting no change. On Si its +1/0 levels were on average 0.31 eV too low (28%), and its 0/−1 levels 0.13 eV too high (12%). On SiC those of a C adatom over a second-layer C, which may not be the measured centre, were 2.01 eV too high (62%). Against 46 measured levels of main-group defects in bulk crystals, placed in the middle of such stacks' channels, HSE06 gave a value for 43, and was 0.13 eV off on average (7% of the gap). That missed our marks, but beat predicting no change between like cases. Against 24 measured levels of transition metals placed likewise, HSE06 was 0.18 eV off on average (13% of the gap). That passed our check. Against 9 measured levels in insulators, which are less surely assigned, HSE06 gave a value for 7, and was 0.54 eV off on average (8% of the insulator's calculated gap), mostly too low. That missed our marks, but beat predicting no change between like cases. Against 36 measured valence offsets at insulators, HSE06 was 0.73 eV off on average (36% of their size), mostly too low. That missed our marks, but beat predicting no change between like cases. HSE06's isotropic hyperfine couplings were a median of 22% from 9 measured ones. That missed our marks, but beat predicting no change between like cases."], "members": [{"member": "0%: interstitial O, in charge −1, 1.1 Å into the amorphous Al₂O₃ from interface 1, amorphous HfO₂ under amorphous Al₂O₃; in charge −2, 1.4 Å into the amorphous Al₂O₃ from interface 1, amorphous HfO₂ under amorphous Al₂O₃ (started beside O228), from the valence edge of amorphous HfO₂", "note": "In HSE06 these two charges are never the lowest together. In HSE06's charge 0 the added atom has displaced one of the stack's own, which leaves O82 as the interstitial. In HSE06's charge +2 the added atom has pushed one of the stack's own over 2 Å away. The place given is the added atom's, and the trap may lie several Å from it. In HSE06's charge −1 and −2 the atoms that have moved or rebonded reach nearly or right across the cell, so that form may need its own periodic images. ", "HSE06": 1.26, "HISS": 1.55, "TASK": 1.14, "r²SCAN": 0.65}, {"member": "100%: interstitial O, in charge −1, 1.1 Å into the amorphous Al₂O₃ from interface 1, amorphous ZrO₂ under amorphous Al₂O₃; in charge −2, 1.0 Å into the amorphous Al₂O₃ from interface 1, amorphous ZrO₂ under amorphous Al₂O₃ (started beside O228), from the valence edge of amorphous ZrO₂", "note": "In HSE06's charge +2 two separate pairs of anions have bonded to each other (O50–O221 and O116–O251). A neutral interstitial makes one such peroxide, and the second takes the two holes. A level that makes it may be the stack's own, and the search reaches it beside only some defects. In HSE06's charge −1 the atoms that have moved or rebonded reach nearly or right across the cell, so that form may need its own periodic images. "}]}]}